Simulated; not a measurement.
{"formula": "YOS", "space_group": "Cmce", "property": "Bader charges", "method": {"name": "r²SCAN, with Bader's analysis of the density", "program": "our DFT code", "known_error": "In our tests on over 100 crystals, our DFT code's and VASP's mean charges of an element differed by 0.01 e in the median, and by about 0.3 e at most, in perchlorates, where our DFT code's match a calculation with all the electrons."}, "notes": ["A Bader charge is not an oxidation state: in a salt it's usually smaller, and in an alloy it also counts how the atoms share the space.", "Our own script averages the atoms' charges, and gives any maximum of the density on a bond between two like atoms of a non-metal or metalloid to those atoms.", "The remaining notes are on the crystal's structure and ground state.", "The gap in r²SCAN is typically 20 to 30% too narrow, by our tests."], "structure": {"cell": {"a": 12.416, "b": 5.668, "c": 5.659}, "sites": [["Y", "8d", 0.1644, 0, 0], ["O", "8e", 0.25, 0.2421, 0.25], ["S", "8f", 0, 0.1301, 0.6307]], "relaxed_in": "r²SCAN", "starting_structure": "a calculated one from the Alexandria database"}, "values": {"mean_charges_e": {"Y": 2.17, "O": -1.43, "S": -0.74}, "mean_basin_volumes_Å3": {"Y": 13.1, "O": 14.2, "S": 22.5}}, "ground_state": {"method": "r²SCAN", "program": "our DFT code", "energy_above_hull_meV_per_atom": 38, "magnetic_order": "none"}, "run_times": {"this_property": ["Our DFT code, r²SCAN single point with Bader charges (12 atoms, 200 k-points): 11 s on 4 vCPUs (AMD EPYC)."]}}